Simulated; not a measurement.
{"formula": "BaB6", "space_group": "Pm-3m", "property": "the elastic constants, and the bulk, shear and Young's moduli", "method": {"name": "small strains, starting from the crystal as relaxed in AM05", "program": "VASP 6.6.1", "run_in": "AM05", "as_run": ["VASP strained the relaxed crystal, in AM05."], "in_general": "The cell is strained slightly along each independent direction, its atoms are relaxed, and the elastic constants are read from the stresses, in the ground state's own method and magnetic order. The moduli are Hill's means for a dense polycrystal at 0 K. They say how a perfect crystal gives at first, and nothing of when it yields or breaks. Our DFT code, VASP or ABINIT gives the forces and stresses, and our own scripts fit the constants to them. Outside our DFT code they also relax the atoms, and they correct VASP's stress for its cutoff."}, "notes": ["VASP strained the relaxed crystal, in AM05."], "values": {"bulk_modulus_in_GPa": 150, "shear_modulus_in_GPa": 134, "Young's_modulus_in_GPa": 310}, "structure": {"cell": {"a": 4.242}, "sites": [["Ba", "1a", 0, 0, 0], ["B", "6f", 0.2046, 0.5, 0.5]], "relaxed_in": "AM05", "starting_structure": "a measured one from the Crystallography Open Database"}, "notes_on_the_results": {"notes": ["Elastic constants in GPa (atoms relaxed under strains of about 1%): C₁₁ = 400, C₁₂ = 25.3, C₄₄ = 107.", "A polycrystal, by Hill's mean: bulk modulus 150 GPa, shear modulus 134 GPa, Young's modulus 310 GPa, Poisson's ratio 0.16."]}, "run_times": {"this_calculation": ["The learned potential PET-OMat, finite-difference Hessian to precondition DFT's relaxation, 2 runs (7 atoms): 10 s each on 4 vCPUs (AMD EPYC).", "VASP, AM05 relaxation in a fixed cell for the elastic constants, 2 runs (7 atoms, 16×16×16 k-mesh, 3 steps): 2.7 min each on 16 vCPUs (AMD EPYC).", "Together these used 88 vCPU-minutes."]}}